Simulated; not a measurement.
{"formula": "LaYV2O8", "space_group": "I-4m2", "property": "electric field gradients and quadrupole couplings", "method": {"name": "r²SCAN", "program": "dft", "known_error": "In our tests on 74 crystals, 83 quadrupole couplings of various elements lay typically 10% from the measured ones, and within 25% four times in five, though small ones can be far off."}, "notes": ["The gradients are for atoms at rest. Vzz is the tensor's principal value of largest size. A coupling is the size of eQVzz/h, for the isotope's tabulated quadrupole moment Q (Stone, IAEA, INDC(NDS)-0833, 2021). A site's number counts its element's sites in the structure's order.", "The remaining notes are on the crystal's structure and ground state.", "In our tests on thirteen oxides of pentavalent V, the gap in r²SCAN was from 13% narrower than the measured one to 30% wider, and more often wider."], "values": {"sites": {"La": {"Vzz_1e21_V_per_m2": 4.85, "asymmetry": 0.0, "isotope": "139La", "quadrupole_coupling_size_MHz": 24.2, "highest_NQR_line_MHz": 5.18}, "Y": {"Vzz_1e21_V_per_m2": 0.8, "asymmetry": 0.0}, "V1": {"Vzz_1e21_V_per_m2": -2.51, "asymmetry": 0.0, "Vzz_axis": "along c", "isotope": "51V", "quadrupole_coupling_size_MHz": 3.15, "highest_NQR_line_MHz": 0.675}, "V2": {"Vzz_1e21_V_per_m2": -6.18, "asymmetry": 0.0, "Vzz_axis": "along c", "isotope": "51V", "quadrupole_coupling_size_MHz": 7.77, "highest_NQR_line_MHz": 1.66}, "O1": {"Vzz_1e21_V_per_m2": 2.13, "asymmetry": 0.56, "isotope": "17O", "quadrupole_coupling_size_MHz": 1.32, "highest_NQR_line_MHz": 0.375}, "O2": {"Vzz_1e21_V_per_m2": 2.07, "asymmetry": 0.42, "isotope": "17O", "quadrupole_coupling_size_MHz": 1.28, "highest_NQR_line_MHz": 0.372}}}, "structure": {"cell": {"a": 7.304, "c": 6.412}, "sites": [["La", "2a", 0, 0, 0], ["Y", "2c", 0, 0.5, 0.25], ["V", "2b", 0, 0, 0.5], ["V", "2d", 0, 0.5, 0.75], ["O", "8i", 0.1848, 0, 0.6645], ["O", "8i", 0.3242, 0, 0.0747]], "relaxed_in": "r²SCAN", "starting_structure": "a guess, made by putting other elements into another crystal's structure, and relaxing or resizing it with learned potentials"}, "ground_state": {"method": "r²SCAN", "program": "dft", "energy_above_hull_meV_per_atom": 18, "magnetic_order": "none"}, "notes_on_the_results": {"notes": ["By Löwdin's projections, V1's d orbitals hold 3.27 electrons, and dxy + dx²−y² − (dxz + dyz)/2 − dz² is −0.01, with z along the axis of Vzz; V2's d orbitals hold 3.27 electrons, and dxy + dx²−y² − (dxz + dyz)/2 − dz² is −0.04, with z along the axis of Vzz. These counts move charge from anions to cations, so they compare only between sites with like neighbours, and to about 0.03 electron. A positive imbalance makes Vzz more positive, but uneven p orbitals, which aren't counted, often outweigh it."]}, "run_times": {"this_property": ["r²SCAN single point with electric field gradients (12 atoms, 6×6×6 k-mesh): 14 s on 4 vCPUs (AMD EPYC).", "r²SCAN single point (12 atoms, 6×6×6 k-mesh): 17 s on 4 vCPUs (AMD EPYC).", "Together these used 2.1 vCPU-minutes."]}}